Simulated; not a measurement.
{"fragment": "Mo(CH3C(O)CC(CH3)O)(acac)2", "formula": "MoC15H20O6", "abbreviations": {"acac": "acetylacetonate, C5H7O2"}, "face": "Mo(110)", "about": "Part of a network of reactions for the thermal atomic layer deposition of Mo on itself. The slab was cut from the crystal at rev-vdW-DF2's lattice (a = 3.149 Å), and is 6.7 Å thick, with its lowest 50% of atoms held. In rev-vdW-DF2's tests of this slab with Cl, CO and an adatom, a finer k-mesh than the energies' moved an energy of adsorption by up to 0.03 eV (1.5%), a wider cell (where the site was the same) by 0.02 eV (0.8%), and more held layers by 0.02 eV (0.9%), where the percentages are of those energies' mean size. ", "method": "Plane-wave PAW DFT. rev-vdW-DF2 made the structures and vibrations, from starts that learned potentials proposed, and r²SCAN+rVV10, optB88-vdW and RPBE are single points on those structures. optB88-vdW is close kin to rev-vdW-DF2, so their agreement shows little, and RPBE has no dispersion, so it binds large fragments too weakly. A star marks what is adsorbed. Each fragment is alone in its cell on a clean face, where a film that grows is crowded and rough. Energies are electronic, with no zero-point energy unless they say so. The slab is Mo100, with its lowest 50 atoms held, in a cell of 1.75 nm² by 25 Å, with a dipole correction. Its k-mesh is 2×2 shifted for structures and 3×3 for energies, which are extrapolated from a Gaussian smearing of 0.2 eV. Each energy had a search for lower electronic states. rev-vdW-DF2's also tested for a magnet, and the other methods have spin only where it found one. Free molecules and solids were relaxed in rev-vdW-DF2 too, in cells and meshes of their own, and each method has one cutoff for them and the slab. Atoms count as bonded within 1.22 times the sum of their covalent radii plus 0.1 Å, and hollows of different stacking aren't told apart. Wavenumbers are with the slab held still, so by the reduced mass the stretch of a bond to one of its atoms is too low, by up to about half where that atom is much the lighter.", "search": "The learned potential PET-MAD relaxed 112 starts, which were made by docking it at random sites. It then tried 96 changes to the lowest. Another learned potential relaxed 144 more starts. DFT relaxed 5 of the proposed structures. Its state came from none of those searches' starts, but from a second search or a saddle's descent.", "known_errors": ["Against 9 binding energies of H, O and small molecules on Ru, Rh and Ir, derived from measurements, the mean absolute error was 0.33 eV (29% of the mean size) in rev-vdW-DF2, 0.49 (43%) in r²SCAN+rVV10, 0.33 (29%) in optB88-vdW and 0.29 (25%) in RPBE. In rev-vdW-DF2, all of them were too strong. RPBE's error is mostly that of NH₃ and two alkanes, which it binds too weakly or not at all. In rev-vdW-DF2, 7 differences between them of over 0.2 eV (0.61 on average) were 25% off, and 100% had the right sign. So rev-vdW-DF2 missed our pass mark (0.2 eV and 25%, with differences under 50% off and 85% right in sign). Trends between faces are barely tested. No measured case had a halogen, a precursor or a large ligand, or was on Mo or a compound.", "In all 26 whole reactions that were checked against tabulated enthalpies (of metal halides, carbonyls and RuO₄), all four methods put the way from the gaseous precursor to the film too far uphill, by a mean 1.6 to 1.9 eV a molecule (47% to 57% of the mean size). Their spread doesn't show this error, and how it's shared among the steps is unknown.", "A random 75 early fragments were searched again, about three times as hard and from another seed. In rev-vdW-DF2 that found a state over 0.1 eV lower (3% of a mean formation energy) in 6 of them, by at most 0.8 eV. The larger ones among them had had about 50 to 65 starts on PET-MAD, where later ones have 112."], "first_starts_that_became_something_else_on_PET-MAD": {"Mo(acac)2* + CH3C(O)CC(CH3)O*": 5, "Mo(CH3C(O)CC(CH3)O)(acac)* + acac*": 4, "Mo(CH3C(O)CC(CH3)O)2(acac)* + H*": 3, "MoO(acac)2* + CH3CCC(CH3)O*": 3, "others": 7}, "formation_energy_eV": {"reaction": "Mo(solid) + 15 CH4(g) + 6 H2O(g) → Mo(CH3C(O)CC(CH3)O)(acac)2* + 26 H2(g)", "rev-vdW-DF2": 9.11, "r²SCAN+rVV10": 10.49, "optB88-vdW": 8.76, "RPBE": 16.95, "range": "8.19 eV, 72% of their mean size (1.73 eV without RPBE)", "signs": "agree"}, "in_rev-vdW-DF2": {"bonded": "Mo to 4 Mo; C to 2 Mo (×4); O to 1 Mo (×3); C to 1 Mo (×5); H to 1 Mo; O to 2 Mo (×2); C to 3 Mo", "bonds_to_the_slab_Å": {"Mo1–Mo(s)": [2.48, 2.88, 2.96, 3.09], "C6–Mo(s)": [2.5, 2.6], "O7–Mo(s)": [2.07], "C8–Mo(s)": [2.28], "C10–Mo(s)": [2.54, 2.54], "C11–Mo(s)": [2.64], "H12–Mo(s)": [2.09], "O15–Mo(s)": [2.12], "C20–Mo(s)": [2.52], "C22–Mo(s)": [2.32, 2.4], "C24–Mo(s)": [2.25], "O29–Mo(s)": [2.08, 2.32], "C34–Mo(s)": [2.36, 2.42], "O35–Mo(s)": [2.07, 2.25], "C36–Mo(s)": [2.25, 2.28, 2.4], "C37–Mo(s)": [2.67], "O42–Mo(s)": [2.28]}, "own_bonds_Å": {"C2–C6": 1.51, "Mo1–O7": 2.12, "C6–O7": 1.4, "C6–C8": 1.42, "C8–C10": 1.45, "C10–C11": 1.51, "C11–H12": 1.15, "Mo1–O15": 2.07, "C10–O15": 1.41, "Mo1–C20": 2.3, "C16–C20": 1.53, "Mo1–O21": 1.96, "C20–O21": 1.38, "C20–C22": 1.54, "C22–C24": 1.49, "C24–C25": 1.51, "C24–O29": 1.39, "C30–C34": 1.51, "C34–O35": 1.44, "C34–C36": 1.49, "C36–C37": 1.41, "C37–C38": 1.5, "Mo1–O42": 2.53, "C37–O42": 1.32}, "bader_charge_e": -3.96, "bader_charges_e": {"Mo1": 1.2, "C2": -0.0, "C6": 0.32, "O7": -1.09, "C8": -0.17, "C10": 0.26, "C11": -0.03, "O15": -1.09, "C16": 0.03, "C20": 0.3, "O21": -1.01, "C22": -0.32, "C24": 0.34, "C25": 0.03, "O29": -1.09, "C30": 0.03, "C34": 0.17, "O35": -1.04, "C36": -0.59, "C37": 0.65, "C38": 0.02, "O42": -1.13}, "work_function_eV": {"clean": 4.84, "with_it": 3.76}, "d_band_centre_of_the_bonded_atoms_when_clean_eV": -0.2, "largest_move_of_a_slab_atom_Å": 0.21, "wavenumbers_cm-1": "66 77 93 101 106 119 120 127 128 142 149 165 168 179 181 191 208 211 215 220 228 235 240 242 244 246 265 266 267 276 285 304 325 354 361 364 373 390 395 438 445 465 469 493 500 511 519 530 537 566 580 612 624 646 679 710 768 794 801 810 813 902 919 923 926 966 973 976 982 993 995 1007 1013 1020 1043 1056 1060 1088 1136 1152 1172 1180 1187 1234 1245 1304 1328 1336 1340 1343 1348 1349 1360 1363 1379 1409 1409 1413 1416 1418 1421 1423 1424 1432 1455 1498 2415 2678 2888 2910 2916 2927 2933 2934 2945 2955 2980 2981 2999 3012 3012 3018 3033 3036 3042 3062", "poses_and_their_eV_above_it_on_the_structures_mesh": [["Mo to 4 Mo; C to 2 Mo (×4); O to 1 Mo (×3); C to 1 Mo (×5); H to 1 Mo; O to 2 Mo (×2); C to 3 Mo", 0.0], ["Mo to 4 Mo; C to 1 Mo (×4); H to 1 Mo; C to 2 Mo (×3); O to 1 Mo (×2); O to 3 Mo; O to 2 Mo; C to 3 Mo", 0.2], ["Mo to 4 Mo; C to 1 Mo (×6); O to 1 Mo (×4); C to 2 Mo (×3); H to 1 Mo; O to 2 Mo; C to 3 Mo", 0.25], ["Mo to 4 Mo; C to 1 Mo (×5); C to 2 Mo (×4); O to 1 Mo (×2); O to 2 Mo (×3)", 0.25]], "structure_Å": "Mo1 0.00 0.00 2.10; C2 -2.53 -3.58 2.84; H3 -3.46 -3.45 2.24; H4 -2.39 -4.65 3.05; H5 -2.75 -3.05 3.78; C6 -1.31 -2.98 2.20; O7 -1.40 -1.59 2.13; C8 -0.06 -3.64 2.36; H9 -0.05 -4.57 2.93; C10 1.22 -3.01 2.07; C11 2.44 -3.68 2.69; H12 2.97 -4.47 2.06; H13 3.20 -2.94 2.93; H14 2.16 -4.25 3.59; O15 1.31 -1.61 2.15; C16 -2.60 0.65 3.68; H17 -3.51 0.27 3.20; H18 -2.05 -0.20 4.11; H19 -2.88 1.34 4.50; C20 -1.74 1.40 2.66; O21 -0.45 1.63 3.09; C22 -2.56 2.57 2.08; H23 -3.57 2.44 2.49; C24 -2.30 4.03 2.10; C25 -2.94 4.85 3.21; H26 -3.98 4.54 3.38; H27 -2.93 5.92 2.94; H28 -2.37 4.72 4.14; O29 -1.07 4.54 1.72; C30 6.57 -0.11 3.22; H31 6.10 -0.55 4.12; H32 6.66 0.97 3.35; H33 7.58 -0.54 3.13; C34 5.77 -0.42 1.98; O35 5.63 -1.83 1.74; C36 4.46 0.23 1.69; C37 3.39 0.39 2.60; C38 3.36 -0.07 4.02; H39 2.32 -0.19 4.36; H40 3.83 0.69 4.67; H41 3.90 -1.01 4.16; O42 2.32 1.01 2.14; Mo(s) -1.38 -1.50 0.06; Mo(s) -2.15 1.14 0.19; Mo(s) 1.49 -1.52 0.04; Mo(s) 0.51 1.08 -0.08; Mo(s) -0.38 -4.05 0.14; Mo(s) 2.36 -4.11 0.09; Mo(s) -3.20 3.58 0.09; Mo(s) -0.26 3.66 0.01; Mo(s) -1.34 6.15 0.07; Mo(s) 6.90 -1.51 0.14; Mo(s) 5.91 1.02 0.12; Mo(s) 4.15 -1.51 0.07; Mo(s) 3.20 1.10 0.04"}, "doubts": ["Some of these results are doubtful; see the notes after them."], "notes_on_the_results": {"doubts": ["In DFT 1 of its 5 starts didn't stay whole, and the lowest of those became Mo(CH3CCC(CH3)O)(acac)2* + O*, so this minimum may be a high and short-lived one, whose energy is no guide to how strongly the face binds it."]}, "run_times": ["a search for a fragment's poses with the learned potential PET-MAD (142 atoms): 2,222 s on 16 vCPUs (AMD EPYC).", "relaxations with a learned potential, and not DFT (142 atoms): 42 s on one shared H100.", "rev-vdW-DF2 relaxation of a slab, 6 runs (100 to 142 atoms): 112 to 1,534 s each on 16 vCPUs (AMD EPYC, Intel Xeon).", "rev-vdW-DF2 single point on a slab, with a search for lower electronic states, 2 runs (100 atoms): 64 to 610 s each on 16 vCPUs (AMD EPYC).", "r²SCAN+rVV10 single point on a slab, with a search for lower electronic states, 2 runs (100 to 142 atoms): 253 to 291 s each on 16 vCPUs (AMD EPYC).", "optB88-vdW single point on a slab, with a search for lower electronic states, 2 runs (100 to 142 atoms): 78 to 149 s each on 16 vCPUs (AMD EPYC).", "RPBE single point on a slab, with a search for lower electronic states, 2 runs (100 to 142 atoms): 63 to 113 s each on 16 vCPUs (AMD EPYC).", "a run of the DFT code that needed more memory (142 atoms): 307 s on 16 vCPUs (AMD EPYC).", "rev-vdW-DF2 single point on a slab, with a search for lower electronic states (142 atoms): 319 s on 32 vCPUs (AMD EPYC).", "rev-vdW-DF2 force constants of an adsorbate by finite differences in the DFT code, 7 runs (142 atoms): 1,367 to 3,406 s each on 16 vCPUs (AMD EPYC, Intel Xeon)."]}